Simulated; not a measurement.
{"formula": "NiPdSe4", "space_group": "P2/m", "property": "plasma frequency and Fermi velocity", "method": {"name": "r²SCAN+rVV10", "program": "The DFT code and BoltzTraP2 26.3.1", "known_error": "In our tests on 28 metals, its plasma frequencies missed the measured ones by 13% in the median and were mostly too high, most of all in the magnets Fe and FeSn, at 1.7 and 2.6 times the measured."}, "notes": ["BoltzTraP2 interpolated the bands from 3605 irreducible k-points. The sums over the Fermi surface are at 300 K, without spin–orbit coupling. The plasma frequency is Drude's, unscreened. All electrons are taken to have one mean free path λ, which isn't calculated. Correlations that make electrons heavier are left out."], "values": {"plasma_frequency_eV": 4.22, "rms_fermi_velocity_1e5_m_per_s": 5.51, "resistivity_times_mean_free_path_1e-16_ohm_m2": 16.0, "lowest_plasma_frequency_eV": 3.98, "highest_plasma_frequency_eV": 4.41, "resistivity_times_mean_free_path_along_best_axis_1e-16_ohm_m2": 15.1, "resistivity_times_mean_free_path_along_worst_axis_1e-16_ohm_m2": 17.3}, "structure": {"cell": {"a": 4.921, "b": 3.64, "c": 6.351, "beta": 89.53}, "sites": [["Ni", "1a", 0, 0, 0], ["Pd", "1f", 0, 0.5, 0.5], ["Se", "2m", 0.2603, 0, 0.6799], ["Se", "2n", 0.2503, 0.5, 0.1526]], "relaxed_in": "r²SCAN+rVV10", "starting_structure": "a calculated one from the Alexandria database"}, "ground_state": {"method": "r²SCAN+rVV10", "program": "dft", "energy_above_hull_meV_per_atom": 12, "magnetic_order": "none"}, "notes_on_the_results": {"notes": ["The plasma frequency is 4.41 eV along b, 4.25 at 17° from [101] and 3.98 at 20° from the normal to the bc plane, with a root mean square of 4.22. On their own k-mesh, these sums have 0.43 states per eV and atom at the Fermi level.", "The resistivity times λ is 15.1 × 10⁻¹⁶ Ω m² along b, 15.8 at 19° from c and 17.3 at 19° from the normal to the bc plane, with a harmonic mean of 16.0."]}, "run_times": {"this_property": ["r²SCAN+rVV10 single point with band energies, 8 runs (6 atoms, 384 k-points): from 7 s (bands at 180 k-points) to 18 s (bands at 1,803 k-points) on 16 vCPUs (AMD EPYC), summing to 1.7 min.", "BoltzTraP2, band interpolation and Boltzmann transport, 3 runs (6 atoms, 6 bands): from 10 s (496 irreducible k-points) to 16 s (1,318 irreducible k-points) on 4 vCPUs, summing to 39 s.", "BoltzTraP2, band interpolation and Boltzmann transport (6 atoms, 6 bands, 3,605 irreducible k-points): 33 s on 32 vCPUs (Intel Xeon).", "Together these used 47 vCPU-minutes."]}}